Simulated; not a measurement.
{"formula": "K3CeBi2S6", "space_group": "C2/m", "property": "band gap", "method": {"name": "HSE06, without phonons or spin–orbit coupling", "program": "dft", "known_error": "We have no test on such magnets, and in our tests on 44 magnetic insulators of 3d metals HSE06 missed the measured gap by 0.7 eV on average."}, "notes": ["Spin–orbit coupling, which is left out, may narrow this gap.", "In our tests on 266 insulators with bismuth, it took 0.45 eV off the gap in the median, and up to 1.7.", "HSE06 with spin–orbit coupling isn't set up here for magnets.", "Coordinates of k are in the reciprocal axes of the conventional cell.", "The remaining notes are on the crystal's structure and ground state.", "r²SCAN leaves the 4f electron of trivalent Ce at the Fermi level, which can make an insulator a metal. A partly filled 4f shell has several states in r²SCAN, and a calculation can end in one that is up to 0.1 eV per atom above the lowest.", "The ground state's two gaps alone don't show whether spin–orbit coupling has inverted the bands.", "r²SCAN+rVV10 can choose the wrong magnetic order, or give one to a crystal that really has none."], "caution": "The crystal's structure or ground state is in some doubt; see the notes after the results.", "structure": {"cell": {"a": 7.184, "b": 12.442, "c": 7.682, "beta": 108.16}, "sites": [["K", "2a", 0, 0, 0], ["K", "4g", 0, 0.3324, 0], ["Ce", "2d", 0, 0.5, 0.5], ["Bi", "4h", 0, 0.1666, 0.5], ["S", "4i", 0.2352, 0, 0.7128], ["S", "8j", 0.2387, 0.3321, 0.7124]], "relaxed_in": "r²SCAN+rVV10", "starting_structure": "a calculated one from the Alexandria database"}, "values": {"band_gap_eV": 3.0, "gap_type": "direct", "valence_top_at": "zone-boundary point k = (0, 0, 0.5)", "conduction_bottom_at": "zone-boundary point k = (0, 0, 0.5)", "least_direct_gap_eV": 3.0, "band_gap_with_spin_orbit_eV": null}, "ground_state": {"method": "r²SCAN+rVV10", "program": "dft", "energy_above_hull_meV_per_atom": 0, "band_gap_eV": 0.95, "band_gap_with_spin_orbit_eV": 0.33, "magnetic_order": "ferromagnetic", "kind_of_order_is_decided_in_this_method": false}, "notes_on_the_results": {"notes": ["Both edges belong to the minority spin.", "The valence bands are as high at Γ, to within 0.01 eV.", "The remaining notes are on the crystal's structure and ground state.", "The magnetic order is undecided, since the lowest states are too close to rank with confidence. The spins lie 7.2 Å or more apart and hardly couple, so they would be paramagnetic at all but the lowest temperatures."]}, "run_times": {"this_property": ["HSE06 single point with band energies (12 atoms, 3×3×3 k-mesh, bands at 7 k-points, spin-polarised): 4.3 min on 16 vCPUs (Intel Xeon)."]}}